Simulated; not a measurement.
{"formula": "ZrCoRhSn", "space_group": "F-43m", "property": "optical response and colour of a metal", "method": {"name": "r²SCAN", "program": "dft", "known_error": "In our tests on 21 metals, its reflectance near 633 nm missed the measured one by 4 percentage points in the median, but by 19 to 28 in copper, TiN and AuAl₂, and in an earlier test by 38 in VN."}, "notes": ["The spectrum is that of independent particles, without local fields or spin–orbit coupling. The free electrons' damping isn't calculated, but taken as 0.1 eV. The transitions between bands are smeared by 0.1 eV, and their lifetimes, which would smooth peaks and dips, are left out.", "A reflectance is a flat surface's at normal incidence, and the colour is that of its mirror reflection in daylight. They and ε are means over polarisations. The film is free-standing and has that mean ε, and the sunlight is AM1.5G. The sphere is far smaller than the wavelength, and a value for a range is a mean over photon energy. The dip is the lowest clear local minimum from 390 to 750 nm, and its place is only rough.", "These are the figures of the magnetic order that is given, and can change much with that order. The plasma energy and colour can be far off if the moments are false.", "The lowest plasmon is taken as the first energy at which ε₁ rises through zero with an ε₂ under 2, or under 5 if that zero is sharp. The strongest peak of energy loss can lie far higher. Over 8 eV ε₁ often grazes zero, so the plasmon can be many eV wide, and another zero could have counted. Its energy hasn't been tested against measurement.", "The remaining notes are on the crystal's structure and ground state.", "r²SCAN puts the magnetic metals Cr, Fe and Co too low in energy beside many of their compounds, so one that has been made can seem unstable, most of all where that element is among its competing phases.", "r²SCAN can give a metal moments that are too large, or that the real one lacks, and can choose the wrong order."], "structure": {"cell": {"a": 6.411}, "sites": [["Zr", "4a", 0, 0, 0], ["Co", "4c", 0.25, 0.25, 0.25], ["Rh", "4d", 0.75, 0.75, 0.75], ["Sn", "4b", 0.5, 0.5, 0.5]], "relaxed_in": "r²SCAN", "starting_structure": "a calculated one from the Open Quantum Materials Database"}, "values": {"unscreened_plasma_energy_of_free_electrons_eV": 1.99, "lowest_plasmon_eV": 14.76, "interband_onset_eV": 0.74, "reflectance_percent": {"450 nm": 47, "550 nm": 56, "633 nm": 50, "650 nm": 49}, "permittivity_at_633_nm": {"ε1": 24, "ε2": 19}, "dip_in_reflectance": {"wavelength_nm": 420, "reflectance_percent": 46}, "interband_ε2": {"0.5 eV": 0.01, "0.75 eV": 1.4, "1 eV": 14, "1.25 eV": 15, "1.5 eV": 14, "2 eV": 19, "3 eV": 18, "5 eV": 12}, "colour_CIELAB": {"L*": 78, "a*": -4, "b*": 7, "C*": 8}, "sunlight_absorbed_by_an_opaque_piece_percent": 52, "daylight_through_a_10_nm_film_percent": 16, "absorption_of_a_small_sphere_in_water_um2_per_um3": {"400 to 700 nm": 8.1, "700 to 1350 nm": 2.3}, "mean_interband_ε2_from_800_to_2500_nm": 9.7}, "ground_state": {"method": "r²SCAN", "program": "dft", "energy_above_hull_meV_per_atom": 6, "magnetic_order": "ferromagnetic"}, "notes_on_the_results": {"notes": ["The mean ε₁ first rises through zero at 0.38 eV, but with an ε₂ of 6.9 that is too damped to count as a plasmon. The lowest zero that is sharp, or has little loss, is the plasmon at 14.76 eV.", "Up to 8 eV, the mean ε₂ of the transitions between bands has local peaks of 31 at 2.2 eV and 22 at 3.8 eV. It first reaches 1 at 0.74 eV. A clear window, in which it stays under 1 just above the plasmon, is looked for only where the plasmon lies under 5 eV.", "The absorption of a small sphere of it in water has no strong, clear peak between 0.5 and 5 eV, but rises to 44 μm² per μm³ by 5 eV. The sphere's plasmon needs ε₁ near −3.5 and a small ε₂."]}, "run_times": {"this_property": ["r²SCAN single point with independent-particle optics (4 atoms, 16×16×16 k-mesh, 68 bands, k·p interpolation between the k-points, spin-polarised): 1.9 min on 4 vCPUs (AMD EPYC)."]}}